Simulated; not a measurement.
{"formula": "RbTl2TmI6", "space_group": "R3", "property": "effective masses", "method": {"name": "r²SCAN+rVV10 without spin–orbit coupling or phonons, as the bare bands' conductivity masses, averaged over each edge's carriers at 300 K", "program": "Our DFT code and BoltzTraP2 26.3.1", "known_error": "Without spin–orbit coupling, masses in compounds of Tl, Pb, Bi, Po or At can be far off, and in our tests on two lead chalcogenides were about four times the measured ones or more."}, "notes": ["A carrier's mass is the harmonic mean over directions.", "The distance to the next band is the least at one k-point, among the states within 0.1 eV of the edge.", "Spin–orbit coupling on its heavy atoms can change the masses markedly.", "Real 4f levels, which are left out, can lie within the gap, and then take the place of a band edge.", "Coordinates of k are in the reciprocal axes of the conventional cell.", "The remaining notes are on the crystal's structure and ground state.", "Tm is calculated as trivalent, with its 4f electrons held in the core, so their moment and levels are left out. Its PAW file is pslibrary's, regenerated with an added f projector that was set by agreement with VASP.", "Tm's empty 4f level may really lie below the conduction band, and narrow the gap.", "The ground state leaves out spin–orbit coupling, which may narrow its gap.", "The gap in r²SCAN+rVV10 is usually too narrow, unless a real 4f level lies inside it."], "structure": {"cell": {"a": 8.626, "c": 21.354}, "sites": [["Rb", "3a", 0, 0, 0], ["Tl", "3a", 0, 0, 0.198], ["Tl", "3a", 0, 0, 0.7192], ["Tm", "3a", 0, 0, 0.5135], ["I", "9b", 0.0659, 0.3646, 0.1022], ["I", "9b", 0.0615, 0.6748, 0.2658]], "relaxed_in": "r²SCAN+rVV10", "starting_structure": "a calculated one from the Alexandria database"}, "values": {"electron_mass_mₑ": 2.6, "electron_masses_by_direction_mₑ": {"in the ab plane": 3.3, "along c": 1.9}, "electron_density_of_states_mass_mₑ": 5.3, "effective_density_of_conduction_states_at_300_K_per_cm3": 3e+20, "conduction_bottom_at": "zone-boundary point k = (0.5, 0, 0.5)", "distance_to_the_next_conduction_band_eV": 0.0, "hole_mass_mₑ": 1.4, "hole_masses_by_direction_mₑ": {"in the ab plane": 1.1, "along c": 3.5}, "hole_density_of_states_mass_mₑ": 1.4, "effective_density_of_valence_states_at_300_K_per_cm3": 4.2e+19, "valence_top_at": "Γ", "distance_to_the_next_valence_band_eV": 0.19}, "ground_state": {"method": "r²SCAN+rVV10", "program": "our DFT code", "energy_above_hull_meV_per_atom": 41, "magnetic_order_without_4f_moments": "none"}, "run_times": {"this_property": ["Our DFT code, r²SCAN+rVV10 single point with band energies, 2 runs (10 atoms, 3×3×3 k-mesh): 12 s (bands at 3 k-points) and 33 s (bands at 23 k-points) on 4 vCPUs (Intel Xeon).", "Our DFT code, r²SCAN+rVV10 single point with band energies, 4 runs (10 atoms, 3×3×3 k-mesh): from 28 s (bands at 185 k-points) to 1.7 min (bands at 270 k-points) on 16 vCPUs (Intel Xeon), summing to 4.6 min.", "BoltzTraP2, band interpolation and Boltzmann transport (10 atoms, 6 bands, 445 irreducible k-points): 11 s on 4 vCPUs (Intel Xeon).", "Together these used 77 vCPU-minutes."]}}